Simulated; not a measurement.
{"material": "W(110) on ZnO(10−10) (wurtzite structure)", "family": "metal films on oxides and halides", "design": {"metal": "W(110)", "substrate": "ZnO(10-10)"}, "interface": "W(110) on ZnO(10−10) (wurtzite structure)", "metal_structure": "bcc", "model": "A clean film on a clean face, at 0 K. It is strained to a common cell with at least six of its atoms to a layer, and never to a smaller one or a multiple of that, even where the two lattices match, so it usually meets the face at many different sites. The work of adhesion is the work to part them, or twice the metal's surface energy if that is less. The contact angle follows from it by the Young–Dupré equation.", "method": "r²SCAN+rVV10 with PAW at 450 eV, in the DFT code. The learned potential PET-MAD searched for the face's reconstruction and the film's placing, and DFT relaxed the lowest that it found, with the ceramic's lower half held and the film's outer layers rigid. There is no dipole correction. Each material's crystal and surface energy, and an insulator's band edges, were calculated once beforehand, and aren't among this design's timed runs.", "check_against_measurements": {"summary": "The work of adhesion was compared with published wetting, mostly read at second hand (Harding 1970, Ogino 1973, Li 1992, Gladkikh 2015, and others). Nearly all is of liquid drops, whose works were divided by 0.78, the median ratio of the liquids' measured tensions to the calculated surface energies. On 46 pairs, changes were 0.73 J/m² off, against 0.84 for predicting none, but changes of substrate alone were no better than predicting none, and Fe, Co and Ni on silica came out about 1 J/m² too low. So the least change is supported only for a change of metal. A single contact angle, fitted to all pairs, does better, at 0.60. Pairs that reacted in the laboratory were left out, though some are allowed here, such as Ti on MgO. The angle was not scored, and the height and the barrier are unchecked. Three pairs that were found later, on Y₂O₃ and BaTiO₃, were missed by 0.4 to 0.6 J/m², and leave those figures nearly as they are. Only 16 of the listed crystals were compared, so the rest are unchecked, as are films of Sb, Bi and compounds.", "properties": {"work of adhesion": {"bar": "missed, with an error in a change of 0.73 J/m² where at most 0.45 was allowed, and 73% of signs right where 80% were needed", "least_change_taken_as_resolved": "0.8 J/m²"}}, "failed": {"a work of adhesion's change between two substrates": "an error in a change of 0.68 J/m², against a bar of 0.45 and 0.60 for predicting no change"}}, "warnings": ["A barrier below about 1 eV may be no barrier at all, since r²SCAN's Fermi level stops near its own conduction edge, which lies up to 0.8 eV below HSE06's."], "caution": "Some of these results are doubtful; see the notes after them.", "work_of_adhesion_J_per_m2": 2.36, "work_to_part_J_per_m2": 2.36, "work_to_part_before_sides_relax_J_per_m2": 3.42, "work_to_part_by_PET_MAD_J_per_m2": 1.81, "given_back_as_sides_relax_J_per_m2": {"film": 0.32, "ceramic": 0.73}, "contact_angle_degrees": 113, "metal_surface_energy_J_per_m2": 3.91, "ceramic_surface_energy_mean_of_both_faces_J_per_m2": 1.3, "first_layer_above_highest_ceramic_atom_angstrom": 1.98, "first_layer_to_nearest_ceramic_atom": {"W–Zn": {"least_angstrom": 2.59, "mean_angstrom": 2.79, "film_atoms": 14, "film_atoms_near_the_least": 11, "near_means_within_angstrom": 0.35}, "W–O": {"least_angstrom": 2.03, "mean_angstrom": 2.76, "film_atoms": 14, "film_atoms_near_the_least": 6, "near_means_within_angstrom": 0.35}}, "in_the_top_angstrom_of_a_cell_of_the_bare_face": "2 O and 2 Zn", "area_angstrom2": 100.5, "film_principal_strains": [0.0098, 0.0064], "angle_as_laid_between_film_shortest_in_plane_bond_and_face_shortest_repeat_degrees": 0.0, "k_mesh": [3, 2, 1], "electron_barrier_with_HSE06_edges_eV": -0.17, "ceramic_HSE06_gap_on_its_mesh_eV": 2.56, "barrier_range_over_the_middle_atoms_eV": 0.58, "barrier_definition": "The bulk's HSE06 conduction edge, lined up on the electrostatic potential at the slab's middle atoms, less the slab's r²SCAN+rVV10 Fermi level. The range is the span of those atoms' line-ups. That span is between single sites of a thin, relaxed slab, and isn't the mean's error. In 173 test designs the innermost atoms alone moved the mean by at most about 0.25 eV.", "bulk_HSE06_and_r2SCAN_edges_seconds_on_16_CPUs": 14, "structure_relaxed_by_PET_MAD": {"cell_angstrom": [[6.45, 5.195, 0.0], [-6.45, 10.391, 0.0], [0.0, 0.0, 26.451]], "elements": ["Zn", "Zn", "Zn", "Zn", "Zn", "Zn", "O", "O", "O", "O", "O", "O", "Zn", "Zn", "Zn", "Zn", "Zn", "Zn", "O", "O", "O", "O", "O", "O", "Zn", "Zn", "Zn", "Zn", "Zn", "Zn", "O", "O", "O", "O", "O", "O", "Zn", "Zn", "Zn", "Zn", "Zn", "Zn", "O", "O", "O", "O", "O", "O", "Zn", "Zn", "Zn", "Zn", "Zn", "Zn", "O", "O", "O", "O", "O", "O", "Zn", "Zn", "Zn", "Zn", "Zn", "Zn", "O", "O", "O", "O", "O", "O", "W", "W", "W", "W", "W", "W", "W", "W", "W", "W", "W", "W", "W", "W", "W", "W", "W", "W", "W", "W", "W", "W", "W", "W", "W", "W", "W", "W", "W", "W", "W", "W", "W", "W", "W", "W", "W", "W", "W", "W", "W", "W", "W", "W", "W", "W", "W", "W", "W", "W", "W", "W", "W", "W", "W", "W"], "positions_angstrom": [[-0.003, 5.362, 5.77], [-0.003, 10.558, 5.77], [-3.228, 10.558, 5.77], [3.222, 5.362, 5.77], [-3.228, 5.362, 5.77], [-0.003, 0.166, 5.77], [0.0, 7.181, 5.5], [0.0, 12.377, 5.5], [-3.225, 12.377, 5.5], [3.226, 7.181, 5.5], [-3.225, 7.181, 5.5], [0.0, 1.986, 5.5], [-1.612, 7.779, 6.318], [-1.612, 12.974, 6.318], [1.614, 2.583, 6.318], [1.614, 7.779, 6.318], [1.614, 12.974, 6.318], [4.839, 7.779, 6.318], [-1.615, 9.746, 6.381], [4.835, 4.55, 6.381], [1.61, 4.55, 6.381], [1.61, 9.746, 6.381], [-4.84, 9.746, 6.381], [-1.615, 4.55, 6.381], [-1.613, 5.197, 8.28], [-1.613, 10.393, 8.28], [-4.838, 10.393, 8.28], [1.612, 5.197, 8.28], [1.612, 10.393, 8.28], [4.838, 5.197, 8.28], [-1.613, 7.169, 8.28], [-1.613, 12.364, 8.28], [1.612, 1.973, 8.28], [1.612, 7.169, 8.28], [1.612, 12.364, 8.28], [4.838, 7.169, 8.28], [0.005, 7.804, 9.165], [-0.006, 12.964, 9.159], [3.223, 2.599, 9.144], [3.228, 7.832, 9.141], [-3.229, 7.763, 9.179], [0.001, 2.625, 9.139], [0.001, 9.785, 9.291], [-0.004, 14.943, 9.196], [3.227, 4.576, 9.212], [3.225, 9.81, 9.309], [-3.229, 9.747, 9.217], [0.007, 4.603, 9.245], [0.119, 5.263, 11.088], [-0.045, 10.357, 11.173], [-3.341, 10.347, 11.064], [3.262, 5.245, 11.038], [3.301, 10.409, 11.197], [-0.086, 15.594, 11.021], [0.125, 7.235, 11.07], [-0.151, 12.31, 11.023], [-3.325, 12.305, 10.989], [3.353, 7.204, 11.014], [-3.275, 7.173, 11.078], [0.014, 1.956, 10.995], [-1.574, 7.732, 11.987], [-1.79, 12.806, 12.058], [1.571, 2.421, 12.084], [1.809, 7.723, 12.096], [-5.004, 7.661, 11.998], [-1.504, 2.5, 12.103], [-1.775, 9.738, 12.134], [4.809, 4.504, 12.02], [1.728, 4.522, 12.036], [1.634, 9.76, 12.327], [-4.988, 9.711, 12.02], [-1.421, 4.571, 12.111], [-2.456, 25.26, 14.155], [-1.698, 22.553, 14.496], [-0.894, 19.979, 14.136], [0.132, 17.386, 14.348], [-5.214, 25.247, 14.047], [-4.367, 22.625, 14.47], [-3.596, 19.948, 14.274], [-2.708, 17.335, 14.366], [-1.647, 14.844, 14.037], [-7.086, 22.654, 14.389], [-6.22, 20.054, 14.25], [0.979, 22.503, 14.446], [1.912, 20.009, 14.05], [-3.449, 27.823, 14.351], [-1.66, 26.474, 16.474], [-0.775, 23.899, 16.508], [0.17, 21.218, 16.521], [1.067, 18.677, 16.453], [-4.417, 26.47, 16.455], [-3.528, 23.917, 16.511], [-2.587, 21.222, 16.528], [-1.695, 18.659, 16.475], [-0.738, 16.06, 16.456], [-6.285, 23.914, 16.49], [-5.353, 21.26, 16.504], [-4.462, 18.674, 16.489], [-3.516, 16.04, 16.486], [-2.606, 13.507, 16.46], [-2.6, 25.167, 18.716], [-1.678, 22.569, 18.716], [-0.757, 19.972, 18.716], [0.165, 17.374, 18.716], [-5.364, 25.167, 18.716], [-4.443, 22.569, 18.716], [-3.521, 19.972, 18.716], [-2.6, 17.374, 18.716], [-1.678, 14.776, 18.716], [-7.207, 22.569, 18.716], [-6.286, 19.972, 18.716], [1.086, 22.569, 18.716], [2.008, 19.972, 18.716], [-3.521, 27.765, 18.716], [-1.678, 26.466, 20.951], [-0.757, 23.868, 20.951], [0.165, 21.27, 20.951], [1.086, 18.673, 20.951], [-4.442, 26.466, 20.951], [-3.521, 23.868, 20.951], [-2.6, 21.27, 20.951], [-1.678, 18.673, 20.951], [-0.757, 16.075, 20.951], [-6.286, 23.868, 20.951], [-5.364, 21.27, 20.951], [-4.442, 18.673, 20.951], [-3.521, 16.075, 20.951], [-2.6, 13.477, 20.951]]}, "structure_relaxed_by_DFT": {"cell_angstrom": [[6.45, 5.195, 0.0], [-6.45, 10.391, 0.0], [0.0, 0.0, 26.451]], "elements": ["Zn", "Zn", "Zn", "Zn", "Zn", "Zn", "O", "O", "O", "O", "O", "O", "Zn", "Zn", "Zn", "Zn", "Zn", "Zn", "O", "O", "O", "O", "O", "O", "Zn", "Zn", "Zn", "Zn", "Zn", "Zn", "O", "O", "O", "O", "O", "O", "Zn", "Zn", "Zn", "Zn", "Zn", "Zn", "O", "O", "O", "O", "O", "O", "Zn", "Zn", "Zn", "Zn", "Zn", "Zn", "O", "O", "O", "O", "O", "O", "Zn", "Zn", "Zn", "Zn", "Zn", "Zn", "O", "O", "O", "O", "O", "O", "W", "W", "W", "W", "W", "W", "W", "W", "W", "W", "W", "W", "W", "W", "W", "W", "W", "W", "W", "W", "W", "W", "W", "W", "W", "W", "W", "W", "W", "W", "W", "W", "W", "W", "W", "W", "W", "W", "W", "W", "W", "W", "W", "W", "W", "W", "W", "W", "W", "W", "W", "W", "W", "W", "W", "W"], "positions_angstrom": [[-0.003, 5.362, 5.77], [-0.003, 10.558, 5.77], [-3.228, 10.558, 5.77], [3.222, 5.362, 5.77], [-3.228, 5.362, 5.77], [-0.003, 0.166, 5.77], [0.0, 7.181, 5.5], [0.0, 12.377, 5.5], [-3.225, 12.377, 5.5], [3.226, 7.181, 5.5], [-3.225, 7.181, 5.5], [0.0, 1.986, 5.5], [-1.612, 7.779, 6.318], [-1.612, 12.974, 6.318], [1.614, 2.583, 6.318], [1.614, 7.779, 6.318], [1.614, 12.974, 6.318], [4.839, 7.779, 6.318], [-1.615, 9.746, 6.381], [4.835, 4.55, 6.381], [1.61, 4.55, 6.381], [1.61, 9.746, 6.381], [-4.84, 9.746, 6.381], [-1.615, 4.55, 6.381], [-1.613, 5.197, 8.28], [-1.613, 10.393, 8.28], [-4.838, 10.393, 8.28], [1.612, 5.197, 8.28], [1.612, 10.393, 8.28], [4.838, 5.197, 8.28], [-1.613, 7.169, 8.28], [-1.613, 12.364, 8.28], [1.612, 1.973, 8.28], [1.612, 7.169, 8.28], [1.612, 12.364, 8.28], [4.838, 7.169, 8.28], [0.007, 7.8, 9.177], [-0.006, 12.96, 9.172], [3.224, 2.6, 9.151], [3.231, 7.825, 9.149], [-3.23, 7.762, 9.184], [0.002, 2.624, 9.148], [0.0, 9.781, 9.275], [-0.004, 14.939, 9.184], [3.227, 4.575, 9.196], [3.227, 9.803, 9.282], [-3.232, 9.744, 9.19], [0.006, 4.603, 9.233], [0.111, 5.267, 11.102], [-0.047, 10.34, 11.189], [-3.379, 10.347, 11.049], [3.259, 5.232, 11.048], [3.294, 10.411, 11.192], [-0.098, 15.584, 11.03], [0.122, 7.232, 11.062], [-0.18, 12.285, 10.999], [-3.344, 12.298, 10.966], [3.386, 7.182, 10.991], [-3.306, 7.161, 11.046], [0.033, 1.938, 10.97], [-1.602, 7.728, 11.956], [-1.812, 12.789, 12.051], [1.567, 2.43, 12.079], [1.834, 7.714, 12.062], [-5.041, 7.651, 11.991], [-1.478, 2.496, 12.083], [-1.81, 9.723, 12.073], [4.804, 4.478, 12.01], [1.722, 4.508, 12.021], [1.649, 9.736, 12.266], [-5.001, 9.693, 12.013], [-1.437, 4.556, 12.091], [-2.437, 25.203, 14.099], [-1.694, 22.536, 14.44], [-0.86, 19.961, 14.133], [0.126, 17.379, 14.309], [-5.229, 25.196, 14.055], [-4.37, 22.581, 14.41], [-3.582, 19.954, 14.234], [-2.712, 17.345, 14.319], [-1.646, 14.808, 14.041], [-7.088, 22.609, 14.336], [-6.214, 20.02, 14.263], [0.994, 22.516, 14.394], [1.945, 19.989, 14.055], [-3.453, 27.795, 14.308], [-1.657, 26.456, 16.433], [-0.769, 23.878, 16.467], [0.175, 21.213, 16.474], [1.08, 18.663, 16.409], [-4.411, 26.447, 16.406], [-3.52, 23.892, 16.462], [-2.584, 21.219, 16.493], [-1.686, 18.654, 16.426], [-0.738, 16.046, 16.412], [-6.28, 23.892, 16.437], [-5.345, 21.249, 16.471], [-4.45, 18.658, 16.45], [-3.511, 16.031, 16.436], [-2.6, 13.485, 16.41], [-2.589, 25.154, 18.668], [-1.668, 22.556, 18.668], [-0.746, 19.958, 18.668], [0.175, 17.36, 18.668], [-5.354, 25.154, 18.668], [-4.432, 22.556, 18.668], [-3.511, 19.958, 18.668], [-2.589, 17.36, 18.668], [-1.668, 14.763, 18.668], [-7.196, 22.556, 18.668], [-6.275, 19.958, 18.668], [1.097, 22.556, 18.668], [2.018, 19.958, 18.668], [-3.511, 27.751, 18.668], [-1.668, 26.452, 20.903], [-0.746, 23.855, 20.903], [0.175, 21.257, 20.903], [1.097, 18.659, 20.903], [-4.432, 26.452, 20.903], [-3.511, 23.855, 20.903], [-2.589, 21.257, 20.903], [-1.668, 18.659, 20.903], [-0.746, 16.061, 20.903], [-6.275, 23.855, 20.903], [-5.354, 21.257, 20.903], [-4.432, 18.659, 20.903], [-3.511, 16.061, 20.903], [-2.589, 13.464, 20.903]]}, "notes_on_the_results": {"known_limit": "The size of a negative barrier is unsure. Such a value says only that this method finds no barrier, with r²SCAN+rVV10's Fermi level above even HSE06's bulk conduction edge. Electrons can then enter the ceramic and bend its bands over 1 to 3 nm, so the value depends on the depth at which it's read, which here is the middle of a thin slab. On TiO₂ and titanates, and less so on NaTaO₃ and WO₃, a negative value may come more from the line-up than from bending, as it depends on which atoms place the edge. Which atoms place the edge correctly wasn't established.", "warnings": ["The ceramic's top, from which the height is taken, is at its highest O, and 0.31 Å above the bare face's. Of the atoms in its outer 1 Å, 3 of 12 O have risen by 0.12 to 0.31 Å, 6 of 12 Zn have risen by 0.30 to 0.42 Å and 1 of 12 Zn has sunk by 0.11 Å. The rest have kept their heights within 0.1 Å."]}, "run_times": ["search of a film's placings with PET-MAD (128 atoms): 61 s on 16 vCPUs (AMD EPYC).", "r²SCAN+rVV10 relaxation of a slab, 5 runs (56 to 128 atoms): 21 to 309 s each on 16 vCPUs (AMD EPYC).", "r²SCAN+rVV10 levels of a slab (128 atoms): 60 s on 16 vCPUs (AMD EPYC)."]}